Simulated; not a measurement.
{"formula": "Nd4Mg7Ge6", "space_group": "C2/m", "property": "relaxed structure and formation energy", "method": {"name": "r²SCAN", "program": "our DFT code", "known_error": "On compounds of trivalent lanthanides with 4f in the core in our tests, it missed measured volumes by 1.5% and five formation enthalpies by 0.1 eV per atom on average. Its competing phases and elements may have used one too. Put on one zero, their energies agreed within 0.13 meV per atom in nine of ten, but about one magnetic run in fifty ended in another state."}, "notes": ["A learned potential took the relaxation's first steps, and DFT finished it. No distortion of lower symmetry was looked for, except any that an order of spins or orbitals brings, so the crystal may be unstable against one.", "The hull is built from a list of measured and predicted phases of these elements, in the same method. Most of those were relaxed by a learned potential and then loosely by DFT, which in a few left the potential's cell as it was.", "The states at the Fermi level are averaged over about 0.1 eV.", "A label such as Nd1 counts that element's sites, in the structure's order.", "The formation energy is relative to double hcp Nd, hcp Mg and diamond Ge.", "Our list of phases has no other structure of this formula, so none was compared.", "Nd is calculated as trivalent, with its 4f electrons held in the core, so their moment and levels are left out. Its PAW file is pslibrary's, regenerated with an added f projector that was set by agreement with VASP.", "Holding 4f in the core leaves false steps in formation energy from one lanthanide to the next. The energy above the hull mostly cancels these steps. A frozen 4f shell overstates the lanthanides' contraction. In our r²SCAN tests against measured cells, insulators' volumes were typically 2% too large with Pr or Nd and 1 to 2% too small with Dy to Tm, against 0.5% too large with Y, La or Lu."], "structure": {"cell": {"a": 16.669, "b": 4.414, "c": 12.518, "beta": 122.35}, "sites": [["Nd", "4i", 0.1304, 0, 0.3405], ["Nd", "4i", 0.233, 0, 0.1124], ["Mg", "2a", 0, 0, 0], ["Mg", "4i", 0.1893, 0, 0.6545], ["Mg", "4i", 0.4386, 0, 0.1038], ["Mg", "4i", 0.4601, 0, 0.3611], ["Ge", "4i", 0.1077, 0, 0.8111], ["Ge", "4i", 0.3515, 0, 0.4749], ["Ge", "4i", 0.3793, 0, 0.848]], "relaxed_in": "r²SCAN", "before_relaxation": {"source": "a calculated one from the Materials Project", "space_group": "C2/m", "cell": {"a": 16.673, "b": 4.411, "c": 12.517, "beta": 122.39}, "sites": [["Nd", "4i", 0.13, 0, 0.3407], ["Nd", "4i", 0.233, 0, 0.1133], ["Mg", "2a", 0, 0, 0], ["Mg", "4i", 0.1899, 0, 0.6546], ["Mg", "4i", 0.4379, 0, 0.1035], ["Mg", "4i", 0.4598, 0, 0.3608], ["Ge", "4i", 0.1084, 0, 0.8115], ["Ge", "4i", 0.3515, 0, 0.475], ["Ge", "4i", 0.3799, 0, 0.8483]]}}, "values": {"formation_energy_eV_per_atom": -0.643, "energy_above_hull_meV_per_atom": 0, "band_gap_eV": 0.0, "states_at_fermi_level_per_eV_per_atom": 0.42, "unenhanced_sommerfeld_coefficient_mJ_per_K2_per_mol_of_atoms": 0.98, "density_g_per_cm3": 5.05, "volume_Å3_per_atom": 22.89, "magnetic_order_without_4f_moments": "none", "dimensions_of_bonding": 3, "is_polar": false, "nearest_neighbours_Å": {"Mg–Ge": 2.6, "Nd–Ge": 3.09}, "neighbours": {"Nd1": "6 Ge at 3.09 to 3.36 Å and 8 Mg at 3.51 to 3.71 Å", "Nd2": "5 Ge (2 at 3.10, 2 at 3.18 and 1 at 3.19 Å), 7 Mg at 3.32 to 3.49 Å and 2 Nd at 3.85 Å", "Mg1": "4 Ge at 2.91 Å, 4 Mg at 3.00 Å and 4 Nd (2 at 3.35 and 2 at 3.60 Å)", "Mg2": "4 Ge (2 at 2.60, 1 at 2.77 and 1 at 2.92 Å), 2 Mg at 3.25 Å and 3 Nd (2 at 3.32 and 1 at 3.51 Å)", "Mg3": "4 Ge (2 at 2.74, 1 at 2.76 and 1 at 2.80 Å), 3 Mg (2 at 3.00 and 1 at 3.04 Å) and 3 Nd (2 at 3.48 and 1 at 3.49 Å)", "Mg4": "4 Ge (1 at 2.68, 1 at 2.84 and 2 at 2.86 Å), 4 Mg (1 at 2.99, 1 at 3.04 and 2 at 3.25 Å) and 3 Nd (1 at 3.38 and 2 at 3.71 Å)", "Ge1 and Ge3": "5 Mg at 2.74 to 2.92 Å and 4 Nd at 3.10 to 3.36 Å", "Ge2": "4 Mg (2 at 2.60, 1 at 2.68 and 1 at 2.84 Å) and 3 Nd (2 at 3.09 and 1 at 3.13 Å)"}, "shortest_distances_of_other_pairs_Å": {"Ge–Ge": 3.78}, "lowest_mixture_of_other_formulas": [{"formula": "NdMgGe", "space_group": "I4/mmm", "share_of_atoms": 0.471, "formation_energy_eV_per_atom": -0.738, "structure_is_by_analogy": true}, {"formula": "Nd4Mg5Ge6", "space_group": "Cmc2_1", "share_of_atoms": 0.294, "formation_energy_eV_per_atom": -0.715, "structure_is_by_analogy": true}, {"formula": "Mg2Ge", "space_group": "Fm-3m", "share_of_atoms": 0.235, "formation_energy_eV_per_atom": -0.351, "structure_is_from": "the Materials Project"}], "energy_above_that_mixture_meV_per_atom": -3}, "notes_on_the_results": {"notes": ["The relaxed crystal is itself among the listed phases, one from the Materials Project, and the Materials Project or the COD lists a sample in its space group.", "Weak moments appear on a coarse mesh of k-points, but not on the finest."]}, "run_times": {"relaxation_and_ground_state": ["The learned potential PET-OMat, first guess at the structure, which DFT may not use (17 atoms): 10 s on 4 vCPUs (AMD EPYC).", "Our DFT code, r²SCAN single point (17 atoms, 30 k-points, spin-polarised): 85 s on 4 vCPUs (AMD EPYC).", "Our DFT code, r²SCAN single point, 14 runs: from 8 s (17 atoms, 108 k-points, light settings) to 2.8 min (34 atoms, 60 k-points, spin-polarised, light settings) on 16 vCPUs (AMD EPYC), summing to 11 min.", "Our DFT code, r²SCAN relaxation (17 atoms, 108 k-points, spin-polarised, 5 steps): 53 s on 16 vCPUs (AMD EPYC).", "Our DFT code, r²SCAN single point with band energies (17 atoms, 120 k-points, bands at 180 k-points): 28 s on 16 vCPUs (AMD EPYC).", "Together these used 3.4 vCPU-hours."]}}